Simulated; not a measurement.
{"formula": "SnBSe3", "space_group": "P1", "property": "band gap", "method": {"name": "HSE06, without phonons or spin–orbit coupling, but for the values that name the coupling", "program": "dft", "known_error": "In our tests on 150 semiconductors to which it gave 1 to 4 eV, HSE06 missed the measured gap by 0.3 eV on average, and was up to about 1 eV too narrow in ionic ones."}, "notes": ["HSE06's band edges were sought on its k-mesh, at points where the ground state's bands lie at or near their edges, and where its own levels pointed to a narrower gap. So a place that symmetry doesn't fix is usually taken from those bands, and is only rough.", "The change that spin–orbit coupling makes to the gap is from HSE06 made self-consistent with it.", "Coordinates of k are in the reciprocal axes of the conventional cell."], "values": {"band_gap_eV": 1.3, "gap_type": "indirect", "valence_top_at": "zone-boundary point k = (0, 0.5, 0)", "conduction_bottom_at": "near k = (0.47, 0.17, −0.1)", "least_direct_gap_eV": 1.71, "least_direct_gap_at": "near k = (0.08, 0.42, −0.19)", "band_gap_with_spin_orbit_eV": 1.26, "least_direct_gap_with_spin_orbit_eV": 1.67}, "structure": {"cell": {"a": 6.45, "b": 6.725, "c": 6.816, "alpha": 97.11, "beta": 115.79, "gamma": 105.38}, "sites": [["Sn", "1a", 0, 0, 0], ["Sn", "1a", 0.4693, 0.5742, 0.3275], ["B", "1a", 0.3356, 0.3229, 0.8059], ["B", "1a", 0.8563, 0.3913, 0.7719], ["Se", "1a", 0.0042, 0.6631, 0.6865], ["Se", "1a", 0.4182, 0.654, 0.8976], ["Se", "1a", 0.4679, 0.2164, 0.0933], ["Se", "1a", 0.4722, 0.2446, 0.5972], ["Se", "1a", 0.9563, 0.1648, 0.6336], ["Se", "1a", 0.9803, 0.4548, 0.1128]], "relaxed_in": "r²SCAN+rVV10", "starting_structure": "a calculated one from the Alexandria database"}, "ground_state": {"method": "r²SCAN+rVV10", "program": "dft", "energy_above_hull_meV_per_atom": 121, "band_gap_eV": 0.91, "band_gap_with_spin_orbit_eV": 0.87, "magnetic_order": "none"}, "run_times": {"this_property": ["HSE06 single point with band energies, 2 runs (10 atoms): 19 s (3×3×3 k-mesh, bands at 3 k-points) and 41 s (72 k-points, bands at 9 k-points) on 16 vCPUs (AMD EPYC).", "HSE06+SOC single point with band energies (10 atoms, 3×3×3 k-mesh, bands at 3 k-points): 2.5 min on 16 vCPUs (AMD EPYC).", "Together these used 56 vCPU-minutes."]}}